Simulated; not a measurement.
{"formula": "VF5", "space_group": "Pnma", "property": "refractive index and optical absorption", "method": {"name": "r²SCAN+rVV10 by independent particles, moved to HSE06's gap, without excitons, local fields, phonons or spin–orbit coupling", "program": "dft", "known_error": "In our tests on 54 crystals with direct gaps over 1.2 eV, it missed the refractive index measured below the gap by 3% on average, while Abbe numbers were about a quarter too high, and absorption near the edge was often only half the measured."}, "notes": ["Local fields would lower the index and the absorption most for light polarised perpendicular to its chains.", "The onsets share the error of HSE06's gap. We have no test on such crystals, and in our tests on other compounds of early transition metals HSE06 was usually wider than the measured gap, mostly an edge of absorption, by 0.4 to 1.0 eV.", "The remaining notes are on the crystal's structure and ground state.", "A crystal with this formula and space group has been made, but this one began from another, predicted structure, and needn't have the same arrangement of atoms.", "The gap of a halide in r²SCAN+rVV10 is typically 25 to 35% too narrow, by our tests."], "caution": "Some of these results are doubtful; see the notes after them.", "structure": {"cell": {"a": 5.124, "b": 8.302, "c": 7.693}, "sites": [["V", "4c", 0.2347, 0.25, 0.0643], ["F", "4c", 0.0343, 0.25, 0.531], ["F", "4c", 0.0572, 0.25, 0.879], ["F", "4c", 0.4295, 0.25, 0.2943], ["F", "8d", 0.234, 0.0443, 0.1025]], "relaxed_in": "r²SCAN+rVV10", "starting_structure": "a calculated one from the Materials Project"}, "values": {"refractive_index_at_long_wavelengths": 1.71, "electronic_permittivity": 2.93, "refractive_index_at_589_nm": 1.75, "refractive_index_at_589_nm_by_polarisation": {"along a": 1.75, "along b": 1.83, "along c": 1.68}, "birefringence_at_long_wavelengths": 0.133, "birefringence_at_589_nm": 0.147, "abbe_number": 24, "onset_of_direct_absorption_at_1_per_μm_eV": 5.18, "onset_above_band_gap_eV": 0.39, "onset_of_direct_absorption_at_10_per_μm_eV": 5.27, "direct_absorption_at_589_nm_per_μm": 0, "efficiency_of_an_ideal_solar_cell_0.5_μm_thick_by_direct_absorption_percent": 0.0}, "ground_state": {"method": "r²SCAN+rVV10", "program": "dft", "energy_above_hull_meV_per_atom": 10, "magnetic_order": "none"}, "notes_on_the_results": {"notes": ["Every transition is moved up by 1.51 eV, which makes the least direct gap 4.80 eV, as in HSE06. That is also its band gap, to within 0.02 eV.", "The transition across r²SCAN+rVV10's least direct gap, at Γ, is forbidden or nearly so: its Kane energy 2|p|²/m is under 0.01 eV. The first transition at that point whose mean Kane energy is 1 eV or more lies 0.92 eV higher.", "Direct absorption that is under 1 per μm, but can still matter in a thick piece, begins at the least direct gap of 4.80 eV.", "Some polarisation reaches 1 per μm at 4.86 eV, but from 5.00 to 5.16 eV none does, and only at 5.28 eV do they all. By axis, it is first reached at 5.16 eV along a, 4.86 eV along b and 5.25 eV along c. In between, the strongest absorption falls back to 0.50 per μm, at 5.15 eV.", "Up to 12 eV, the mean ε₂, smoothed by 0.1 eV, has peaks of 7.8 at 6.0 eV and 5.0 at 9.5 eV.", "A weaker band lies below the main absorption, and the onset at 1 per μm may be either's.", "The remaining notes are on the crystal's structure and ground state.", "The crystal lies 10 meV per atom above another structure of this formula, a measured one (COD 1533109) in space group Pnma too but with its atoms arranged differently."]}, "run_times": {"this_property": ["HSE06 single point with band energies (24 atoms, 16 k-points, bands at 1 k-point): 13 s on 16 vCPUs (AMD EPYC).", "r²SCAN+rVV10 single point with independent-particle optics (24 atoms, 54 k-points, 187 bands, k·p interpolation between the k-points): 92 s on 4 vCPUs (AMD EPYC).", "r²SCAN+rVV10 single point with independent-particle optics (24 atoms, 54 k-points, 1 k-point for the optics, 58 empty bands): 39 s on 4 vCPUs (AMD EPYC).", "Together these used 12 vCPU-minutes."]}}